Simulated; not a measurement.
{"material": "TaIr on CdZnTe₂(110)", "family": "metallic compounds on III–V and II–VI semiconductors", "design": {"semiconductor": "CdZnTe2", "face": "(110)", "contact": "TaIr"}, "name": "TaIr on CdZnTe₂(110)", "semiconductor": "CdZnTe2", "semiconductor_face": "(110)", "contact": "TaIr", "contact_structure": "relaxed from COD 1523600", "contact_space_group": "Pmma", "spin": "none, so any magnetic order is left out", "terminating_element": null, "segregated_element": null, "method": "Periodic cells of alternating semiconductor and contact, each with two interfaces and its own orientation of the contact, which takes the strain. The learned potential PET-MAD chose each cell's endings and arrangement. Our DFT code then relaxed all but the semiconductor's middle in r²SCAN (with that build's own PAW datasets, at 570 eV). That build's own runs of the bulk crystals set its energies and levels against tables of the crystals' lattices, energies of formation and HSE06 band edges. Those tables and the comparison with measurements were made beforehand, with older builds of our DFT code. A barrier joins r²SCAN's Fermi level to the bulk's HSE06 band edges through the electrostatic potential in that middle, with spin–orbit coupling in the valence edge. It and the interface energy are means of the cell's two interfaces. The interface energy is against the bulk semiconductor and the strained contact, whose strain energy is the learned potential's, at the chemical potentials given, which are in the middle of any range that is left free, and against the pure element for any added atoms. That with no reservoir has each cell at the potentials that favour it least, of those that the two crystals allow with the difference between the two mixed elements held as given. A relaxation has settled once its forces are under 0.12 eV/Å and the next step promises under 0.03 eV, or once they are under 0.35 eV/Å and two steps have gained under 0.03 eV.", "check_against_measurements": {"summary": "This method failed its comparison with measurements on such contacts. Against 47 published barriers of cleanly laid contacts on III–V crystals, nearly all pure metals and two on an antimony-covered face, it was 0.30 eV off (root mean square), and 0.19 eV too low on average. The difference between two contacts on one crystal was 0.22 eV off, which is worse than the 0.17 eV of predicting none, though the difference between two semiconductors under one metal did beat that. These compounds, the ordered alloys and interface energies are unchecked. So these values are this method's, and aren't known to be a real contact's.", "properties": {}}, "notes": ["with one cell, the barrier is that of the arrangement found, and another search could give a different one", "every interface is clean and at 0 K; the search lets the outer 3 to 4 Å of each crystal mix, which for a reactive metal can take up most or all of the contact, as that may be only 11 Å thick", "the search is short and can miss the lowest arrangement, and the barriers have no image lowering or band bending", "the k-mesh is shifted to leave out the zone's centre, so states at a band's very edge aren't sampled; a negative barrier means that the Fermi level lies in the band, and its size is rough", "VASP supplied the band edges' small steps from the k-mesh to the true extrema, and the spin–orbit shift", "the two mixed elements' chemical potentials differ as the energies of formation of CdTe and ZnTe do, or as nearly as the contact allows", "CdZnTe₂ is an ordered crystal, which stands for the alloy with equal parts", "a parent compound's calculated gap is 0.2 to 0.4 eV too narrow, so this crystal's is probably narrower than the real alloy's", "the comparison with measurements above has no II–VI crystal; in a separate one, electron barriers on ZnS, ZnTe and CdTe were nearly 0.4 eV too low"], "caution": "Some of these results are doubtful; see the notes after them.", "electron_barrier_eV": 0.23, "hole_barrier_eV": 1.24, "hse06_band_gap_eV": 1.48, "interface_energy_J_per_m2": 1.46, "interface_energy_with_no_reservoir_J_per_m2": 1.57, "values_are": "means over the cells", "cells_without_a_result": 0, "barrier_standard_error_eV": 0.14, "barrier_standard_error_is": "from the 0.14 eV by which such a contact's cells usually scatter", "chemical_potentials_against_the_elements_eV": {"Cd": -0.56, "Zn": -0.56, "Te": -0.56, "Ta": -0.64, "Ir": -0.64}, "cells": [{"contact_face": "(100)", "contact_strains_percent": [4.1, -0.9], "area_angstrom2": 114.0, "formula": "Cd24Ir48Ta48Te55Zn28", "electron_barrier_eV": 0.23, "hole_barrier_eV": 1.24, "interface_energy_J_per_m2": 1.46, "rough_electron_barriers_at_the_semiconductors_upper_and_lower_faces_from_the_field_in_its_middle_eV": [0.34, 0.13], "k_mesh": [4, 2, 1], "largest_force_eV_per_angstrom": 0.087, "relaxation_settled": true, "thickest_mixed_layer_angstrom": 0.0, "contact_atoms": 96, "contact_atoms_over_3.6_angstrom_from_the_semiconductors": 64, "structure_from_the_learned_potential": {"lattice_angstrom": [[4.468, 6.376, 0.0], [-13.403, 6.376, 0.0], [4.243, 1.148, 43.28]], "species": ["Ir", "Ta", "Ir", "Ir", "Ir", "Ta", "Ta", "Ta", "Ir", "Ta", "Ta", "Ta", "Ir", "Ir", "Ta", "Ir", "Ta", "Ir", "Ir", "Ir", "Ta", "Ir", "Ta", "Ta", "Ir", "Ta", "Ta", "Ir", "Ir", "Ta", "Ir", "Ta", "Zn", "Zn", "Te", "Te", "Zn", "Zn", "Te", "Te", "Te", "Te", "Te", "Te", "Te", "Cd", "Cd", "Cd", "Cd", "Zn", "Te", "Zn", "Te", "Zn", "Te", "Zn", "Te", "Te", "Cd", "Te", "Cd", "Te", "Cd", "Te", "Cd", "Zn", "Te", "Zn", "Te", "Zn", "Te", "Zn", "Te", "Te", "Cd", "Te", "Cd", "Te", "Cd", "Te", "Cd", "Zn", "Te", "Zn", "Te", "Zn", "Te", "Zn", "Te", "Te", "Cd", "Te", "Cd", "Te", "Cd", "Te", "Cd", "Zn", "Te", "Zn", "Te", "Zn", "Te", "Zn", "Te", "Te", "Cd", "Te", "Cd", "Te", "Cd", "Te", "Cd", "Zn", "Zn", "Te", "Te", "Zn", "Te", "Zn", "Te", "Cd", "Cd", "Cd", "Cd", "Te", "Te", "Te", "Te", "Te", "Te", "Te", "Te", "Zn", "Zn", "Te", "Zn", "Zn", "Te", "Ta", "Ta", "Ta", "Ta", "Ir", "Ir", "Ta", "Ir", "Ta", "Ir", "Ta", "Ir", "Ta", "Ir", "Ir", "Ir", "Ir", "Ir", "Ir", "Ir", "Ta", "Ta", "Ta", "Ir", "Ta", "Ta", "Ir", "Ta", "Ta", "Ir", "Ir", "Ta", "Ta", "Ta", "Ta", "Ta", "Ta", "Ta", "Ta", "Ta", "Ir", "Ir", "Ir", "Ir", "Ir", "Ir", "Ir", "Ir", "Ir", "Ir", "Ir", "Ir", "Ir", "Ir", "Ir", "Ir", "Ta", "Ta", "Ta", "Ta", "Ta", "Ta", "Ta", "Ta"], "cartesian_positions_angstrom": [[-11.393, 5.821, -17.094], [-1.155, 6.102, -17.133], [-8.556, 6.614, -17.088], [3.635, 5.021, -17.096], [-4.692, 2.614, -17.077], [-10.626, 8.556, -17.068], [-6.83, 4.476, -17.044], [-7.793, 9.305, -17.052], [0.888, 4.193, -17.068], [1.626, 6.964, -17.087], [-0.087, 1.377, -17.057], [-4.01, 5.322, -17.065], [-1.906, 3.444, -17.016], [-5.758, 7.402, -16.958], [-5.077, 10.078, -16.95], [-3.003, 8.16, -16.92], [-8.213, 11.283, -15.009], [-11.86, 7.625, -14.927], [-9.102, 8.385, -14.884], [-5.137, 4.432, -14.872], [-9.783, 5.716, -14.933], [0.406, 6.093, -14.9], [-7.009, 6.455, -14.817], [-1.366, 8.066, -14.814], [-2.379, 5.262, -14.801], [-3.115, 2.552, -14.818], [2.367, 4.183, -14.815], [3.215, 6.781, -14.77], [-3.447, 10.047, -14.684], [-0.366, 3.36, -14.771], [-6.305, 9.178, -14.666], [-4.233, 7.27, -14.625], [-0.815, 5.675, -12.752], [-3.882, 4.998, -12.729], [-6.698, 10.984, -12.744], [-10.805, 8.741, -12.72], [-8.173, 5.227, -12.572], [3.858, 5.543, -12.562], [-1.513, 1.974, -12.534], [-2.66, 8.522, -12.451], [-6.177, 7.459, -12.397], [-0.053, 5.087, -10.178], [-4.365, 4.852, -10.09], [-9.052, 11.298, -9.963], [-8.838, 4.97, -9.934], [2.083, 3.252, -9.968], [-6.677, 9.645, -10.003], [-2.116, 3.204, -9.867], [-6.638, 3.264, -9.818], [-8.914, 6.454, -7.739], [-6.667, 7.859, -7.862], [-4.46, 6.358, -7.813], [-2.236, 7.792, -7.785], [-13.423, 6.386, -7.752], [-11.204, 7.84, -7.845], [-0.021, 6.352, -7.808], [-2.248, 1.421, -7.785], [-8.936, 4.912, -5.585], [-6.702, 9.564, -5.585], [-4.468, 4.912, -5.585], [-6.702, 3.188, -5.585], [-8.936, 11.288, -5.585], [2.234, 3.188, -5.585], [0.0, 4.912, -5.585], [-2.234, 3.188, -5.585], [-8.936, 6.376, -3.351], [-6.702, 7.841, -3.351], [-4.468, 6.376, -3.351], [-2.234, 7.841, -3.351], [-13.403, 6.376, -3.351], [-11.169, 7.841, -3.351], [0.0, 6.376, -3.351], [-2.234, 1.464, -3.351], [-8.936, 4.912, -1.117], [-6.702, 9.564, -1.117], [-4.468, 4.912, -1.117], [-6.702, 3.188, -1.117], [-8.936, 11.288, -1.117], [2.234, 3.188, -1.117], [0.0, 4.912, -1.117], [-2.234, 3.188, -1.117], [-8.936, 6.376, 1.117], [-6.702, 7.841, 1.117], [-4.468, 6.376, 1.117], [-2.234, 7.841, 1.117], [-13.403, 6.376, 1.117], [-11.169, 7.841, 1.117], [0.0, 6.376, 1.117], [-2.234, 1.464, 1.117], [-8.936, 4.912, 3.351], [-6.702, 9.564, 3.351], [-4.468, 4.912, 3.351], [-6.702, 3.188, 3.351], [-8.936, 11.288, 3.351], [2.234, 3.188, 3.351], [0.0, 4.912, 3.351], [-2.234, 3.188, 3.351], [-8.936, 6.376, 5.585], [-6.702, 7.841, 5.585], [-4.468, 6.376, 5.585], [-2.234, 7.841, 5.585], [-13.403, 6.376, 5.585], [-11.169, 7.841, 5.585], [0.0, 6.376, 5.585], [-2.234, 1.464, 5.585], [-8.943, 4.931, 7.854], [-6.7, 9.589, 7.775], [-4.465, 4.932, 7.832], [-6.703, 3.223, 7.772], [-8.928, 11.305, 7.8], [2.286, 3.146, 7.839], [0.022, 4.849, 7.804], [-2.251, 3.188, 7.788], [-4.505, 6.48, 9.991], [-13.337, 6.401, 9.987], [-2.261, 1.38, 9.989], [-2.197, 7.812, 9.979], [-0.026, 6.303, 10.007], [-6.744, 7.87, 10.016], [-8.905, 6.347, 10.124], [-11.11, 7.882, 10.162], [-2.362, 3.343, 11.874], [-6.49, 3.225, 12.065], [2.33, 3.432, 12.237], [-6.766, 9.582, 12.223], [-8.861, 11.511, 12.258], [-4.47, 5.14, 12.282], [-8.826, 4.747, 12.315], [-0.1, 4.902, 12.308], [-6.85, 7.542, 14.449], [-1.883, 8.309, 14.739], [-2.818, 3.118, 14.837], [-10.456, 8.34, 14.892], [-0.805, 5.569, 14.898], [-8.051, 5.017, 14.955], [2.131, 6.134, 14.977], [0.342, 0.666, 15.009], [-4.926, 5.684, 14.991], [-6.776, 11.012, 15.112], [-4.785, 3.399, 16.919], [-8.586, 7.405, 16.963], [-11.366, 6.616, 17.068], [-5.89, 8.131, 17.073], [-2.706, 1.454, 17.035], [-9.403, 4.62, 17.081], [-3.149, 8.961, 17.126], [-1.074, 6.982, 17.102], [-1.955, 4.225, 17.165], [-6.604, 5.374, 17.157], [0.857, 4.917, 17.224], [0.096, 2.242, 17.207], [3.718, 5.714, 17.269], [-3.852, 6.211, 17.232], [-10.526, 9.474, 17.3], [-7.712, 10.152, 17.375], [-1.52, 8.878, 19.256], [-9.829, 6.476, 19.286], [-3.23, 3.269, 19.276], [-7.07, 7.252, 19.305], [0.542, 6.951, 19.294], [-1.201, 1.354, 19.343], [-4.995, 5.343, 19.408], [-4.302, 8.064, 19.386], [-7.789, 4.578, 19.419], [-11.802, 8.498, 19.428], [-0.416, 4.067, 19.417], [-2.194, 6.187, 19.418], [-6.089, 10.132, 19.456], [-8.153, 12.086, 19.435], [2.414, 4.87, 19.446], [-8.95, 9.264, 19.493], [-2.042, 4.32, 21.651], [-4.791, 3.518, 21.655], [0.758, 5.17, 21.639], [-8.663, 7.499, 21.7], [-3.096, 9.115, 21.651], [-11.427, 6.744, 21.675], [-5.9, 8.297, 21.694], [3.616, 5.964, 21.652], [-0.023, 2.354, 21.67], [1.653, 7.939, 21.643], [-10.634, 9.542, 21.69], [-6.694, 5.554, 21.687], [-1.129, 7.17, 21.662], [-5.012, 11.142, 21.678], [-3.916, 6.344, 21.7], [-7.812, 10.326, 21.671], [-0.842, 5.478, 23.932], [-3.626, 4.648, 23.969], [1.954, 6.252, 23.917], [-7.525, 8.685, 23.959], [-6.396, 3.864, 23.954], [-10.322, 7.886, 23.942], [-4.725, 9.459, 23.935], [-13.116, 7.066, 23.93], [-1.667, 2.701, 23.938], [0.05, 8.285, 23.958], [1.13, 3.496, 23.921], [-8.34, 5.873, 23.963], [-2.716, 7.483, 23.967], [-6.664, 11.462, 23.919], [-5.521, 6.638, 23.989], [-9.465, 10.663, 23.932]]}, "structure_relaxed_in_r2scan": {"lattice_angstrom": [[4.468, 6.376, 0.0], [-13.403, 6.376, 0.0], [4.233, 1.127, 43.271]], "species": ["Ir", "Ta", "Ir", "Ir", "Ir", "Ta", "Ta", "Ta", "Ir", "Ta", "Ta", "Ta", "Ir", "Ir", "Ta", "Ir", "Ta", "Ir", "Ir", "Ir", "Ta", "Ir", "Ta", "Ta", "Ir", "Ta", "Ta", "Ir", "Ir", "Ta", "Ir", "Ta", "Zn", "Zn", "Te", "Te", "Zn", "Zn", "Te", "Te", "Te", "Te", "Te", "Te", "Te", "Cd", "Cd", "Cd", "Cd", "Zn", "Te", "Zn", "Te", "Zn", "Te", "Zn", "Te", "Te", "Cd", "Te", "Cd", "Te", "Cd", "Te", "Cd", "Zn", "Te", "Zn", "Te", "Zn", "Te", "Zn", "Te", "Te", "Cd", "Te", "Cd", "Te", "Cd", "Te", "Cd", "Zn", "Te", "Zn", "Te", "Zn", "Te", "Zn", "Te", "Te", "Cd", "Te", "Cd", "Te", "Cd", "Te", "Cd", "Zn", "Te", "Zn", "Te", "Zn", "Te", "Zn", "Te", "Te", "Cd", "Te", "Cd", "Te", "Cd", "Te", "Cd", "Zn", "Zn", "Te", "Te", "Zn", "Te", "Zn", "Te", "Cd", "Cd", "Cd", "Cd", "Te", "Te", "Te", "Te", "Te", "Te", "Te", "Te", "Zn", "Zn", "Te", "Zn", "Zn", "Te", "Ta", "Ta", "Ta", "Ta", "Ir", "Ir", "Ta", "Ir", "Ta", "Ir", "Ta", "Ir", "Ta", "Ir", "Ir", "Ir", "Ir", "Ir", "Ir", "Ir", "Ta", "Ta", "Ta", "Ir", "Ta", "Ta", "Ir", "Ta", "Ta", "Ir", "Ir", "Ta", "Ta", "Ta", "Ta", "Ta", "Ta", "Ta", "Ta", "Ta", "Ir", "Ir", "Ir", "Ir", "Ir", "Ir", "Ir", "Ir", "Ir", "Ir", "Ir", "Ir", "Ir", "Ir", "Ir", "Ir", "Ta", "Ta", "Ta", "Ta", "Ta", "Ta", "Ta", "Ta"], "cartesian_positions_angstrom": [[-11.391, 5.829, -17.108], [-1.11, 6.1, -17.093], [-8.569, 6.627, -17.098], [3.66, 5.02, -17.06], [-4.666, 2.612, -17.052], [-10.622, 8.514, -17.14], [-6.869, 4.472, -17.075], [-7.737, 9.317, -17.08], [0.902, 4.173, -17.05], [1.612, 6.964, -17.066], [-0.141, 1.348, -17.066], [-4.007, 5.29, -17.082], [-1.884, 3.44, -17.017], [-5.754, 7.416, -16.967], [-5.071, 10.133, -17.009], [-2.994, 8.167, -16.919], [-8.121, 11.346, -14.987], [-11.854, 7.628, -14.948], [-9.134, 8.4, -14.946], [-5.166, 4.424, -14.911], [-9.755, 5.698, -14.886], [0.365, 6.043, -14.853], [-7.031, 6.461, -14.847], [-1.34, 8.085, -14.812], [-2.43, 5.233, -14.833], [-3.047, 2.572, -14.787], [2.336, 4.196, -14.861], [3.191, 6.709, -14.715], [-3.476, 10.076, -14.717], [-0.372, 3.278, -14.699], [-6.329, 9.166, -14.688], [-4.226, 7.257, -14.618], [-0.934, 5.683, -12.763], [-3.892, 5.021, -12.75], [-6.665, 10.942, -12.717], [-10.766, 8.734, -12.747], [-8.165, 5.25, -12.577], [3.933, 5.51, -12.557], [-1.562, 1.934, -12.478], [-2.669, 8.586, -12.476], [-6.152, 7.442, -12.406], [-0.071, 5.115, -10.196], [-4.368, 4.849, -10.095], [-9.045, 11.289, -9.926], [-8.795, 4.985, -9.918], [2.064, 3.28, -10.035], [-6.648, 9.676, -10.021], [-2.114, 3.223, -9.853], [-6.625, 3.249, -9.824], [-8.905, 6.469, -7.755], [-6.654, 7.874, -7.856], [-4.468, 6.343, -7.844], [-2.239, 7.784, -7.769], [-13.412, 6.399, -7.766], [-11.199, 7.869, -7.862], [-0.027, 6.336, -7.835], [-2.253, 1.422, -7.77], [-8.936, 4.912, -5.585], [-6.702, 9.564, -5.585], [-4.468, 4.912, -5.585], [-6.702, 3.188, -5.585], [-8.936, 11.288, -5.585], [2.234, 3.188, -5.585], [0.0, 4.912, -5.585], [-2.234, 3.188, -5.585], [-8.936, 6.376, -3.351], [-6.702, 7.841, -3.351], [-4.468, 6.376, -3.351], [-2.234, 7.841, -3.351], [-13.403, 6.376, -3.351], [-11.169, 7.841, -3.351], [0.0, 6.376, -3.351], [-2.234, 1.464, -3.351], [-8.936, 4.912, -1.117], [-6.702, 9.564, -1.117], [-4.468, 4.912, -1.117], [-6.702, 3.188, -1.117], [-8.936, 11.288, -1.117], [2.234, 3.188, -1.117], [0.0, 4.912, -1.117], [-2.234, 3.188, -1.117], [-8.936, 6.376, 1.117], [-6.702, 7.841, 1.117], [-4.468, 6.376, 1.117], [-2.234, 7.841, 1.117], [-13.403, 6.376, 1.117], [-11.169, 7.841, 1.117], [0.0, 6.376, 1.117], [-2.234, 1.464, 1.117], [-8.936, 4.912, 3.351], [-6.702, 9.564, 3.351], [-4.468, 4.912, 3.351], [-6.702, 3.188, 3.351], [-8.936, 11.288, 3.351], [2.234, 3.188, 3.351], [0.0, 4.912, 3.351], [-2.234, 3.188, 3.351], [-8.936, 6.376, 5.585], [-6.702, 7.841, 5.585], [-4.468, 6.376, 5.585], [-2.234, 7.841, 5.585], [-13.403, 6.376, 5.585], [-11.169, 7.841, 5.585], [0.0, 6.376, 5.585], [-2.234, 1.464, 5.585], [-8.939, 4.92, 7.829], [-6.705, 9.584, 7.798], [-4.456, 4.923, 7.811], [-6.698, 3.213, 7.803], [-8.938, 11.29, 7.774], [2.27, 3.13, 7.872], [0.015, 4.846, 7.793], [-2.25, 3.165, 7.83], [-4.501, 6.467, 9.986], [-13.34, 6.351, 9.994], [-2.262, 1.36, 10.012], [-2.192, 7.814, 9.995], [-0.035, 6.279, 10.03], [-6.741, 7.852, 10.012], [-8.899, 6.316, 10.124], [-11.118, 7.844, 10.156], [-2.377, 3.325, 11.921], [-6.487, 3.234, 12.112], [2.302, 3.388, 12.255], [-6.774, 9.544, 12.254], [-8.868, 11.44, 12.232], [-4.462, 5.157, 12.269], [-8.846, 4.721, 12.279], [-0.109, 4.881, 12.306], [-6.897, 7.482, 14.479], [-1.852, 8.279, 14.73], [-2.785, 3.156, 14.874], [-10.483, 8.381, 14.907], [-0.787, 5.603, 14.935], [-8.032, 4.927, 14.953], [2.122, 6.195, 14.945], [0.311, 0.708, 15.093], [-4.936, 5.659, 15.022], [-6.746, 11.046, 15.115], [-4.769, 3.423, 16.931], [-8.582, 7.431, 16.947], [-11.347, 6.634, 17.111], [-5.891, 8.138, 17.091], [-2.678, 1.486, 17.078], [-9.36, 4.621, 17.077], [-3.136, 8.958, 17.115], [-1.035, 6.992, 17.158], [-1.897, 4.236, 17.217], [-6.572, 5.427, 17.133], [0.864, 4.953, 17.184], [0.109, 2.239, 17.279], [3.639, 5.693, 17.271], [-3.828, 6.229, 17.265], [-10.525, 9.485, 17.332], [-7.694, 10.229, 17.38], [-1.509, 8.896, 19.266], [-9.842, 6.478, 19.297], [-3.223, 3.287, 19.299], [-7.086, 7.259, 19.306], [0.562, 6.924, 19.37], [-1.233, 1.356, 19.429], [-5.018, 5.369, 19.426], [-4.313, 8.081, 19.372], [-7.783, 4.583, 19.407], [-11.817, 8.526, 19.482], [-0.404, 4.079, 19.433], [-2.178, 6.224, 19.446], [-6.068, 10.161, 19.46], [-8.17, 12.123, 19.418], [2.409, 4.877, 19.463], [-8.925, 9.295, 19.495], [-2.048, 4.307, 21.624], [-4.818, 3.507, 21.625], [0.764, 5.137, 21.67], [-8.68, 7.482, 21.661], [-3.129, 9.101, 21.618], [-11.443, 6.729, 21.672], [-5.92, 8.283, 21.663], [3.608, 5.943, 21.672], [-0.026, 2.366, 21.715], [1.643, 7.958, 21.688], [-10.619, 9.531, 21.7], [-6.698, 5.544, 21.685], [-1.128, 7.173, 21.692], [-5.022, 11.139, 21.678], [-3.915, 6.345, 21.701], [-7.82, 10.34, 21.671], [-0.838, 5.472, 23.923], [-3.611, 4.638, 23.926], [1.958, 6.271, 23.924], [-7.538, 8.665, 23.921], [-6.39, 3.866, 23.929], [-10.317, 7.867, 23.935], [-4.722, 9.463, 23.912], [-13.104, 7.058, 23.937], [-1.633, 2.715, 23.982], [0.066, 8.3, 23.999], [1.163, 3.507, 23.951], [-8.34, 5.889, 23.954], [-2.706, 7.505, 23.98], [-6.667, 11.478, 23.933], [-5.514, 6.67, 23.958], [-9.456, 10.681, 23.943]]}}], "notes_on_the_results": {"notes": ["at electron barriers under 0.16 eV the Fermi level is inside r²SCAN's own conduction band, whose electrons may hold the barrier up", "the search could add or remove atoms at the chemical potentials given, as if from a reservoir, and the interface energy includes what that gained; had the two crystals been their only source, with pure elements left over or the alloy's proportions shifted, the same cells would give 1.57 J/m², or less if those elements reacted in turn"]}, "run_times": ["structure search with the learned potential PET-MAD (203 atoms): 1,082 s on 16 vCPUs (AMD EPYC).", "r²SCAN relaxation of a contact's cell in our DFT code (203 atoms): 900 s on 60 vCPUs (AMD EPYC).", "r²SCAN single point of a contact's cell in our DFT code (203 atoms): 243 s on 60 vCPUs (AMD EPYC).", "r²SCAN single point of the bulk semiconductor in our DFT code (4 atoms): 4 s on 16 vCPUs (AMD EPYC).", "r²SCAN single points of the bulk references in our DFT code, 6 runs (1 to 12 atoms): 4 to 24 s each on 8 vCPUs (AMD EPYC, Intel Xeon).", "r²SCAN single points of the bulk references in our DFT code (1 atoms): 5 s on 16 vCPUs (AMD EPYC)."]}